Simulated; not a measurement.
{"material": "amorphous Sr₀.₆Sm₀.₄O₁.₂ on GaN", "family": "amorphous insulators on GaN and silicon carbide", "design": {"channel": "GaN", "host": "Sr", "guest": "Sm", "share": 0.4, "nitrogen": 0}, "what": "one periodic stack of partly crystallised Sr₀.₆Sm₀.₄O₁.₂ and GaN(0001), with two interfaces", "formula": "Ga120Sm18Sr27H18N120O63", "method": "Quenched from the melt with the learned potential PET-MAD, and partly relaxed in r²SCAN (our DFT code) with the channel's inner planes held. The barriers use this stack's line-up, HSE06 edges for the channel, and dielectric-dependent PBE0 edges for the vibrating glass. The channel is two mirrored halves, whose backs are capped with hydrogen and face each other across a gap.", "check_against_measurements": {"summary": "Barriers for holes were compared with 18 photoemission values from three groups, mostly of simple oxides on GaN. A change of insulator within one group's values was 0.63 eV off, against 1.03 eV for predicting no change, but among the metal oxides alone it was hardly better than predicting no change. Barriers for electrons failed the same check (1.6 eV off, no better than no change), and oxynitrides, the interface's own dipole and the other properties are unchecked.", "properties": {"barrier for holes": {"bar": "missed, with an error in a change of 0.63 eV, where 0.5 was allowed and predicting no change gives 1.03", "least_change_taken_as_resolved": "0.65 eV"}}, "failed": {"barrier for electrons": "an error in a change of 1.63 eV, against a bar of 0.50 and 1.60 for predicting no change"}}, "known_limit": "Against 12 measured cases on GaN and SiC, ten of this method's conduction edges were within about 0.8 eV, as often high as low. MgO's was about 3 eV too low, and that of an oxide of Al and Ti 1.5 eV too high. So a change in the barrier for electrons between insulators was no better than predicting none. Where our DFT code holds a lanthanide's 4f shell in the core, it uses pslibrary's PAW files with an added f projector. That projector was set by agreement with VASP, so a repeat in VASP isn't wholly independent.", "caveats": ["The learned potential treated Sm as Y. DFT has Sm with its 4f shell in the core, so the edges leave out any 4f levels.", "By our own rule, a cell is partly crystallised if its cations' strongest Bragg peak is over half a perfect crystal's. Glassy ones have 0.15 to 0.4 of it, and some lie between.", "The hybrid's gaps of these glasses can miss those of real films by about 2 eV either way. Silica's is 9.9 eV against a measured 8.9 (Afanas'ev and Stesmans, 2000), and MgO's barriers on GaN are 2.3 eV for holes and 0.1 for electrons, against a measured 1.2 and 2.8 (Supardan and colleagues, 2019)."], "quench_ps": 13.8, "partly_crystallised": true, "strongest_bragg_peak_of_the_cations": 0.517, "barriers_ev": {"electrons": 1.335, "holes": 0.141}, "r2scan_gap_at_one_k_point_ev": 1.882, "largest_force_left_ev_angstrom": 0.609, "structure_from_learned_potential": {"lattice_angstrom": [[9.567, 5.524, 0.0], [-9.567, 5.524, 0.0], [0.0, 0.0, 48.988]], "sites_fractional": [["Ga", 0.9969, 0.4997, 0.5632], ["Ga", 0.1728, 0.8415, 0.5733], ["Ga", 0.9959, 0.9994, 0.5747], ["Ga", 0.1701, 0.3388, 0.5747], ["Ga", 0.3301, 0.6655, 0.5735], ["Ga", 0.3263, 0.1717, 0.5723], ["Ga", 0.5067, 0.5097, 0.5741], ["Ga", 0.6661, 0.8328, 0.5639], ["Ga", 0.5064, 0.0022, 0.5744], ["Ga", 0.6537, 0.33, 0.5748], ["Ga", 0.8446, 0.6698, 0.5737], ["Ga", 0.8366, 0.1723, 0.5746], ["N", 0.1658, 0.6697, 0.5593], ["N", 0.3405, 0.007, 0.5604], ["N", 0.1556, 0.1671, 0.5594], ["N", 0.3376, 0.5042, 0.56], ["N", 0.4968, 0.8313, 0.5591], ["N", 0.4966, 0.3393, 0.5596], ["N", 0.6773, 0.6703, 0.5591], ["N", 0.8319, 0.0035, 0.5596], ["N", 0.669, 0.1715, 0.5609], ["N", 0.8258, 0.4951, 0.5595], ["N", 0.0046, 0.8379, 0.5599], ["N", 0.0023, 0.3351, 0.5589], ["Ga", 0.169, 0.6696, 0.5188], ["Ga", 0.3348, 0.0017, 0.5204], ["Ga", 0.1651, 0.1667, 0.5201], ["Ga", 0.3338, 0.4998, 0.5204], ["Ga", 0.4975, 0.8335, 0.5189], ["Ga", 0.4993, 0.3339, 0.5201], ["Ga", 0.6675, 0.6643, 0.5189], ["Ga", 0.8362, 0.0029, 0.5192], ["Ga", 0.6671, 0.1677, 0.5207], ["Ga", 0.8292, 0.4988, 0.519], ["Ga", 0.0008, 0.8345, 0.5202], ["Ga", 0.0008, 0.3308, 0.519], ["N", 0.0, 0.5, 0.5067], ["N", 0.1667, 0.8333, 0.5067], ["N", 0.0, 0.0, 0.5067], ["N", 0.1667, 0.3333, 0.5067], ["N", 0.3333, 0.6667, 0.5067], ["N", 0.3333, 0.1667, 0.5067], ["N", 0.5, 0.5, 0.5067], ["N", 0.6667, 0.8333, 0.5067], ["N", 0.5, 0.0, 0.5067], ["N", 0.6667, 0.3333, 0.5067], ["N", 0.8333, 0.6667, 0.5067], ["N", 0.8333, 0.1667, 0.5067], ["Ga", 0.0, 0.5, 0.4667], ["Ga", 0.1667, 0.8333, 0.4667], ["Ga", 0.0, 0.0, 0.4667], ["Ga", 0.1667, 0.3333, 0.4667], ["Ga", 0.3333, 0.6667, 0.4667], ["Ga", 0.3333, 0.1667, 0.4667], ["Ga", 0.5, 0.5, 0.4667], ["Ga", 0.6667, 0.8333, 0.4667], ["Ga", 0.5, 0.0, 0.4667], ["Ga", 0.6667, 0.3333, 0.4667], ["Ga", 0.8333, 0.6667, 0.4667], ["Ga", 0.8333, 0.1667, 0.4667], ["N", 0.1667, 0.6667, 0.4536], ["N", 0.3333, 1.0, 0.4536], ["N", 0.1667, 0.1667, 0.4536], ["N", 0.3333, 0.5, 0.4536], ["N", 0.5, 0.8333, 0.4536], ["N", 0.5, 0.3333, 0.4536], ["N", 0.6667, 0.6667, 0.4536], ["N", 0.8333, 1.0, 0.4536], ["N", 0.6667, 0.1667, 0.4536], ["N", 0.8333, 0.5, 0.4536], ["N", 0.0, 0.8333, 0.4536], ["N", 1.0, 0.3333, 0.4536], ["Ga", 0.1667, 0.6667, 0.4137], ["Ga", 0.3333, 1.0, 0.4137], ["Ga", 0.1667, 0.1667, 0.4137], ["Ga", 0.3333, 0.5, 0.4137], ["Ga", 0.5, 0.8333, 0.4137], ["Ga", 0.5, 0.3333, 0.4137], ["Ga", 0.6667, 0.6667, 0.4137], ["Ga", 0.8333, 1.0, 0.4137], ["Ga", 0.6667, 0.1667, 0.4137], ["Ga", 0.8333, 0.5, 0.4137], ["Ga", 0.0, 0.8333, 0.4137], ["Ga", 1.0, 0.3333, 0.4137], ["N", 0.0, 0.5, 0.4006], ["N", 0.1667, 0.8333, 0.4006], ["N", 0.0, 0.0, 0.4006], ["N", 0.1667, 0.3333, 0.4006], ["N", 0.3333, 0.6667, 0.4006], ["N", 0.3333, 0.1667, 0.4006], ["N", 0.5, 0.5, 0.4006], ["N", 0.6667, 0.8333, 0.4006], ["N", 0.5, 0.0, 0.4006], ["N", 0.6667, 0.3333, 0.4006], ["N", 0.8333, 0.6667, 0.4006], ["N", 0.8333, 0.1667, 0.4006], ["Ga", 0.0, 0.5, 0.3607], ["Ga", 0.1667, 0.8333, 0.3607], ["Ga", 0.0, 0.0, 0.3607], ["Ga", 0.1667, 0.3333, 0.3607], ["Ga", 0.3333, 0.6667, 0.3607], ["Ga", 0.3333, 0.1667, 0.3607], ["Ga", 0.5, 0.5, 0.3607], ["Ga", 0.6667, 0.8333, 0.3607], ["Ga", 0.5, 0.0, 0.3607], ["Ga", 0.6667, 0.3333, 0.3607], ["Ga", 0.8333, 0.6667, 0.3607], ["Ga", 0.8333, 0.1667, 0.3607], ["N", 0.1667, 0.6667, 0.3476], ["N", 0.3333, 1.0, 0.3476], ["N", 0.1667, 0.1667, 0.3476], ["N", 0.3333, 0.5, 0.3476], ["N", 0.5, 0.8333, 0.3476], ["N", 0.5, 0.3333, 0.3476], ["N", 0.6667, 0.6667, 0.3476], ["N", 0.8333, 1.0, 0.3476], ["N", 0.6667, 0.1667, 0.3476], ["N", 0.8333, 0.5, 0.3476], ["N", 0.0, 0.8333, 0.3476], ["N", 1.0, 0.3333, 0.3476], ["H", 0.3333, 1.0, 0.3268], ["H", 0.1667, 0.1667, 0.3268], ["H", 0.3333, 0.5, 0.3268], ["H", 0.5, 0.8333, 0.3268], ["H", 0.6667, 0.6667, 0.3268], ["H", 0.6667, 0.1667, 0.3268], ["H", 0.8333, 0.5, 0.3268], ["H", 0.0, 0.8333, 0.3268], ["H", 1.0, 0.3333, 0.3268], ["Ga", 0.0089, 0.5159, 0.9982], ["Ga", 0.1774, 0.8349, 0.0105], ["Ga", 0.9892, 0.9789, 0.001], ["Ga", 0.1636, 0.3328, 0.9969], ["Ga", 0.3458, 0.6624, 0.998], ["Ga", 0.3309, 0.1633, 0.9959], ["Ga", 0.51, 0.4948, 0.9978], ["Ga", 0.6692, 0.8327, 0.0071], ["Ga", 0.5101, 0.0047, 0.9978], ["Ga", 0.6851, 0.3372, 0.9967], ["Ga", 0.8469, 0.6881, 0.0009], ["Ga", 0.8376, 0.1656, 0.0002], ["N", 0.1815, 0.6688, 0.0139], ["N", 0.3428, 0.005, 0.0126], ["N", 0.1586, 0.1593, 0.0102], ["N", 0.3382, 0.4925, 0.0116], ["N", 0.5032, 0.8348, 0.0132], ["N", 0.5058, 0.3258, 0.0107], ["N", 0.6701, 0.6659, 0.0137], ["N", 0.8361, 0.9978, 0.0149], ["N", 0.6728, 0.1676, 0.0131], ["N", 0.8399, 0.5136, 0.0117], ["N", 0.0129, 0.8345, 0.0176], ["N", 0.0024, 0.3412, 0.0118], ["Ga", 0.1678, 0.6632, 0.054], ["Ga", 0.3381, 0.005, 0.0535], ["Ga", 0.1663, 0.1665, 0.0514], ["Ga", 0.3339, 0.4982, 0.0518], ["Ga", 0.4983, 0.8337, 0.0534], ["Ga", 0.5014, 0.3319, 0.0512], ["Ga", 0.6661, 0.6642, 0.0539], ["Ga", 0.8348, 0.0016, 0.0544], ["Ga", 0.6676, 0.1675, 0.0525], ["Ga", 0.8337, 0.5008, 0.052], ["Ga", 0.9995, 0.8333, 0.0561], ["Ga", 0.001, 0.3346, 0.052], ["N", 0.0, 0.5, 0.0661], ["N", 0.1667, 0.8333, 0.0661], ["N", 0.0, 0.0, 0.0661], ["N", 0.1667, 0.3333, 0.0661], ["N", 0.3333, 0.6667, 0.0661], ["N", 0.3333, 0.1667, 0.0661], ["N", 0.5, 0.5, 0.0661], ["N", 0.6667, 0.8333, 0.0661], ["N", 0.5, 0.0, 0.0661], ["N", 0.6667, 0.3333, 0.0661], ["N", 0.8333, 0.6667, 0.0661], ["N", 0.8333, 0.1667, 0.0661], ["Ga", 0.0, 0.5, 0.106], ["Ga", 0.1667, 0.8333, 0.106], ["Ga", 0.0, 0.0, 0.106], ["Ga", 0.1667, 0.3333, 0.106], ["Ga", 0.3333, 0.6667, 0.106], ["Ga", 0.3333, 0.1667, 0.106], ["Ga", 0.5, 0.5, 0.106], ["Ga", 0.6667, 0.8333, 0.106], ["Ga", 0.5, 0.0, 0.106], ["Ga", 0.6667, 0.3333, 0.106], ["Ga", 0.8333, 0.6667, 0.106], ["Ga", 0.8333, 0.1667, 0.106], ["N", 0.1667, 0.6667, 0.1191], ["N", 0.3333, 1.0, 0.1191], ["N", 0.1667, 0.1667, 0.1191], ["N", 0.3333, 0.5, 0.1191], ["N", 0.5, 0.8333, 0.1191], ["N", 0.5, 0.3333, 0.1191], ["N", 0.6667, 0.6667, 0.1191], ["N", 0.8333, 1.0, 0.1191], ["N", 0.6667, 0.1667, 0.1191], ["N", 0.8333, 0.5, 0.1191], ["N", 0.0, 0.8333, 0.1191], ["N", 1.0, 0.3333, 0.1191], ["Ga", 0.1667, 0.6667, 0.1591], ["Ga", 0.3333, 1.0, 0.1591], ["Ga", 0.1667, 0.1667, 0.1591], ["Ga", 0.3333, 0.5, 0.1591], ["Ga", 0.5, 0.8333, 0.1591], ["Ga", 0.5, 0.3333, 0.1591], ["Ga", 0.6667, 0.6667, 0.1591], ["Ga", 0.8333, 1.0, 0.1591], ["Ga", 0.6667, 0.1667, 0.1591], ["Ga", 0.8333, 0.5, 0.1591], ["Ga", 0.0, 0.8333, 0.1591], ["Ga", 1.0, 0.3333, 0.1591], ["N", 0.0, 0.5, 0.1721], ["N", 0.1667, 0.8333, 0.1721], ["N", 0.0, 0.0, 0.1721], ["N", 0.1667, 0.3333, 0.1721], ["N", 0.3333, 0.6667, 0.1721], ["N", 0.3333, 0.1667, 0.1721], ["N", 0.5, 0.5, 0.1721], ["N", 0.6667, 0.8333, 0.1721], ["N", 0.5, 0.0, 0.1721], ["N", 0.6667, 0.3333, 0.1721], ["N", 0.8333, 0.6667, 0.1721], ["N", 0.8333, 0.1667, 0.1721], ["Ga", 0.0, 0.5, 0.2121], ["Ga", 0.1667, 0.8333, 0.2121], ["Ga", 0.0, 0.0, 0.2121], ["Ga", 0.1667, 0.3333, 0.2121], ["Ga", 0.3333, 0.6667, 0.2121], ["Ga", 0.3333, 0.1667, 0.2121], ["Ga", 0.5, 0.5, 0.2121], ["Ga", 0.6667, 0.8333, 0.2121], ["Ga", 0.5, 0.0, 0.2121], ["Ga", 0.6667, 0.3333, 0.2121], ["Ga", 0.8333, 0.6667, 0.2121], ["Ga", 0.8333, 0.1667, 0.2121], ["N", 0.1667, 0.6667, 0.2251], ["N", 0.3333, 1.0, 0.2251], ["N", 0.1667, 0.1667, 0.2251], ["N", 0.3333, 0.5, 0.2251], ["N", 0.5, 0.8333, 0.2251], ["N", 0.5, 0.3333, 0.2251], ["N", 0.6667, 0.6667, 0.2251], ["N", 0.8333, 1.0, 0.2251], ["N", 0.6667, 0.1667, 0.2251], ["N", 0.8333, 0.5, 0.2251], ["N", 0.0, 0.8333, 0.2251], ["N", 1.0, 0.3333, 0.2251], ["H", 0.3333, 1.0, 0.246], ["H", 0.1667, 0.1667, 0.246], ["H", 0.3333, 0.5, 0.246], ["H", 0.5, 0.8333, 0.246], ["H", 0.6667, 0.6667, 0.246], ["H", 0.6667, 0.1667, 0.246], ["H", 0.8333, 0.5, 0.246], ["H", 0.0, 0.8333, 0.246], ["H", 1.0, 0.3333, 0.246], ["O", 0.5667, 0.4541, 0.8355], ["Sr", 0.9931, 0.2324, 0.8079], ["Sr", 0.1732, 0.9799, 0.8213], ["Sr", 0.3643, 0.489, 0.9364], ["Sm", 0.0265, 0.8453, 0.6369], ["Sm", 0.7022, 0.918, 0.8245], ["O", 0.0427, 0.5669, 0.9623], ["Sm", 0.9368, 0.4233, 0.7571], ["O", 0.1475, 0.3372, 0.9589], ["O", 0.4997, 0.6518, 0.7914], ["O", 0.6074, 0.0162, 0.7954], ["Sm", 0.3582, 0.852, 0.6375], ["Sr", 0.0089, 0.5902, 0.8134], ["O", 0.9182, 0.6169, 0.7676], ["O", 0.4759, 0.7983, 0.8421], ["O", 0.9511, 0.9602, 0.6114], ["O", 0.5856, 0.0869, 0.9019], ["O", 0.984, 0.246, 0.7537], ["O", 0.8793, 0.647, 0.6097], ["O", 0.3017, 0.1392, 0.9592], ["Sr", 0.0535, 0.1789, 0.6401], ["O", 0.5498, 0.502, 0.9617], ["O", 0.3259, 0.8439, 0.7173], ["O", 0.8257, 0.4471, 0.658], ["O", 0.1525, 0.7477, 0.6643], ["O", 0.5369, 0.985, 0.6106], ["O", 0.1763, 0.382, 0.6108], ["O", 0.2737, 0.767, 0.9011], ["O", 0.855, 0.3379, 0.7968], ["O", 0.2857, 0.1865, 0.6072], ["Sm", 0.2531, 0.9752, 0.6947], ["O", 0.4407, 0.4008, 0.6589], ["O", 0.451, 0.0499, 0.6635], ["Sm", 0.9565, 0.3566, 0.9425], ["O", 0.7443, 0.333, 0.9614], ["O", 0.3163, 0.6724, 0.6106], ["Sm", 0.731, 0.5733, 0.8668], ["O", 0.5509, 0.3631, 0.7701], ["O", 0.5477, 0.5729, 0.6101], ["O", 0.877, 0.5046, 0.855], ["Sr", 0.7185, 0.8978, 0.6351], ["Sr", 0.6117, 0.6971, 0.7017], ["O", 0.7077, 0.7584, 0.852], ["Sm", 0.361, 0.5308, 0.6355], ["Sr", 0.1231, 0.3356, 0.8755], ["Sr", 0.9374, 0.2856, 0.6978], ["O", 0.8902, 0.1639, 0.9115], ["O", 0.1619, 0.589, 0.7733], ["Sr", 0.4868, 0.7418, 0.8895], ["O", 0.7175, 0.9219, 0.729], ["Sr", 0.5945, 0.2604, 0.8089], ["O", 0.6143, 0.4279, 0.8998], ["Sr", 0.7928, 0.2601, 0.8773], ["O", 0.4549, 0.743, 0.6643], ["O", 0.3727, 0.5015, 0.8802], ["Sm", 0.1318, 0.7586, 0.7502], ["O", 0.5077, 0.0002, 0.9608], ["O", 0.2215, 0.8925, 0.7832], ["Sr", 0.8878, 0.9516, 0.8838], ["O", 0.8975, 0.8354, 0.9724], ["Sr", 0.2644, 0.7983, 0.947], ["Sm", 0.6888, 0.0199, 0.9334], ["O", 0.6102, 0.3236, 0.612], ["Sr", 0.0468, 0.5288, 0.6331], ["Sm", 0.2955, 0.3379, 0.6957], ["Sr", 0.7573, 0.6581, 0.9351], ["Sm", 0.3955, 0.1964, 0.6414], ["Sr", 0.9809, 0.0215, 0.7329], ["O", 0.3963, 0.1193, 0.8389], ["O", 0.3743, 0.1981, 0.7102], ["Sm", 0.0576, 0.6575, 0.8834], ["O", 0.0623, 0.8626, 0.719], ["O", 0.0443, 0.5378, 0.7168], ["Sm", 0.4475, 0.5636, 0.8332], ["O", 0.7782, 0.077, 0.6681], ["O", 0.3713, 0.6735, 0.9614], ["Sr", 0.5829, 0.9946, 0.7001], ["O", 0.8549, 0.1351, 0.9645], ["O", 0.1794, 0.4546, 0.6663], ["O", 0.7256, 0.2324, 0.7314], ["O", 0.1875, 0.8454, 0.6104], ["Sr", 0.5331, 0.2343, 0.9356], ["O", 0.0126, 0.4497, 0.9014], ["Sr", 0.2945, 0.4739, 0.7686], ["Sr", 0.7017, 0.1989, 0.6388], ["Sr", 0.6924, 0.6118, 0.7723], ["Sm", 0.7517, 0.0703, 0.7624], ["Sr", 0.9029, 0.6286, 0.6963], ["O", 0.0845, 0.1882, 0.6966], ["Sr", 0.4017, 0.2874, 0.8716], ["O", 0.912, 0.7299, 0.8951], ["O", 0.3598, 0.5334, 0.7179], ["O", 0.8015, 0.7344, 0.66], ["Sr", 0.3818, 0.8105, 0.7974], ["Sr", 0.0815, 0.1093, 0.9391], ["O", 0.8572, 0.988, 0.7891], ["Sm", 0.5794, 0.3209, 0.7305], ["O", 0.8547, 0.1022, 0.848], ["O", 0.2304, 0.3965, 0.8225], ["O", 0.1577, 0.1527, 0.8923], ["O", 0.1821, 0.0432, 0.6576], ["Sm", 0.6992, 0.5294, 0.6368], ["O", 0.1527, 0.7823, 0.8451], ["O", 0.6783, 0.5407, 0.7202], ["Sm", 0.2515, 0.6367, 0.6965], ["O", 0.866, 0.1833, 0.6109], ["O", 0.6916, 0.8352, 0.9183], ["Sr", 0.3951, 0.9451, 0.8668]]}, "structure_after_r2scan": {"lattice_angstrom": [[9.567, 5.524, 0.0], [-9.567, 5.524, 0.0], [0.0, 0.0, 48.988]], "sites_fractional": [["Ga", 0.9965, 0.4994, 0.5638], ["Ga", 0.1659, 0.8389, 0.5732], ["Ga", 0.9924, 0.0038, 0.5751], ["Ga", 0.1701, 0.3352, 0.5745], ["Ga", 0.3257, 0.6658, 0.5728], ["Ga", 0.3245, 0.1653, 0.5716], ["Ga", 0.5017, 0.5114, 0.5742], ["Ga", 0.667, 0.836, 0.5653], ["Ga", 0.5037, 0.0004, 0.5741], ["Ga", 0.6499, 0.3323, 0.5751], ["Ga", 0.8388, 0.6689, 0.5741], ["Ga", 0.8362, 0.1842, 0.5753], ["N", 0.1624, 0.6701, 0.5584], ["N", 0.3369, 0.0, 0.5598], ["N", 0.1558, 0.1658, 0.5591], ["N", 0.3334, 0.5042, 0.5598], ["N", 0.4959, 0.8304, 0.5591], ["N", 0.4912, 0.3392, 0.5597], ["N", 0.6738, 0.671, 0.5593], ["N", 0.8292, 0.0108, 0.56], ["N", 0.6647, 0.173, 0.5609], ["N", 0.8251, 0.4959, 0.5599], ["N", 0.9984, 0.8391, 0.5603], ["N", 0.0053, 0.3368, 0.5586], ["Ga", 0.1684, 0.6694, 0.5187], ["Ga", 0.3343, 0.0003, 0.5203], ["Ga", 0.1648, 0.1665, 0.5201], ["Ga", 0.3332, 0.4997, 0.5204], ["Ga", 0.4977, 0.8333, 0.5192], ["Ga", 0.4985, 0.334, 0.5203], ["Ga", 0.6673, 0.665, 0.5193], ["Ga", 0.8359, 0.004, 0.5198], ["Ga", 0.6665, 0.1677, 0.5209], ["Ga", 0.8291, 0.499, 0.5194], ["Ga", 0.0001, 0.8349, 0.5206], ["Ga", 0.0013, 0.3312, 0.5191], ["N", 0.0, 0.5, 0.5067], ["N", 0.1667, 0.8333, 0.5067], ["N", 0.0, 0.0, 0.5067], ["N", 0.1667, 0.3333, 0.5067], ["N", 0.3333, 0.6667, 0.5067], ["N", 0.3333, 0.1667, 0.5067], ["N", 0.5, 0.5, 0.5067], ["N", 0.6667, 0.8333, 0.5067], ["N", 0.5, 0.0, 0.5067], ["N", 0.6667, 0.3333, 0.5067], ["N", 0.8333, 0.6667, 0.5067], ["N", 0.8333, 0.1667, 0.5067], ["Ga", 0.0, 0.5, 0.4667], ["Ga", 0.1667, 0.8333, 0.4667], ["Ga", 0.0, 0.0, 0.4667], ["Ga", 0.1667, 0.3333, 0.4667], ["Ga", 0.3333, 0.6667, 0.4667], ["Ga", 0.3333, 0.1667, 0.4667], ["Ga", 0.5, 0.5, 0.4667], ["Ga", 0.6667, 0.8333, 0.4667], ["Ga", 0.5, 0.0, 0.4667], ["Ga", 0.6667, 0.3333, 0.4667], ["Ga", 0.8333, 0.6667, 0.4667], ["Ga", 0.8333, 0.1667, 0.4667], ["N", 0.1667, 0.6667, 0.4536], ["N", 0.3333, 1.0, 0.4536], ["N", 0.1667, 0.1667, 0.4536], ["N", 0.3333, 0.5, 0.4536], ["N", 0.5, 0.8333, 0.4536], ["N", 0.5, 0.3333, 0.4536], ["N", 0.6667, 0.6667, 0.4536], ["N", 0.8333, 1.0, 0.4536], ["N", 0.6667, 0.1667, 0.4536], ["N", 0.8333, 0.5, 0.4536], ["N", 0.0, 0.8333, 0.4536], ["N", 1.0, 0.3333, 0.4536], ["Ga", 0.1667, 0.6667, 0.4137], ["Ga", 0.3333, 1.0, 0.4137], ["Ga", 0.1667, 0.1667, 0.4137], ["Ga", 0.3333, 0.5, 0.4137], ["Ga", 0.5, 0.8333, 0.4137], ["Ga", 0.5, 0.3333, 0.4137], ["Ga", 0.6667, 0.6667, 0.4137], ["Ga", 0.8333, 1.0, 0.4137], ["Ga", 0.6667, 0.1667, 0.4137], ["Ga", 0.8333, 0.5, 0.4137], ["Ga", 0.0, 0.8333, 0.4137], ["Ga", 1.0, 0.3333, 0.4137], ["N", 0.0, 0.5, 0.4006], ["N", 0.1667, 0.8333, 0.4006], ["N", 0.0, 0.0, 0.4006], ["N", 0.1667, 0.3333, 0.4006], ["N", 0.3333, 0.6667, 0.4006], ["N", 0.3333, 0.1667, 0.4006], ["N", 0.5, 0.5, 0.4006], ["N", 0.6667, 0.8333, 0.4006], ["N", 0.5, 0.0, 0.4006], ["N", 0.6667, 0.3333, 0.4006], ["N", 0.8333, 0.6667, 0.4006], ["N", 0.8333, 0.1667, 0.4006], ["Ga", 0.0, 0.5, 0.3607], ["Ga", 0.1667, 0.8333, 0.3607], ["Ga", 0.0, 0.0, 0.3607], ["Ga", 0.1667, 0.3333, 0.3607], ["Ga", 0.3333, 0.6667, 0.3607], ["Ga", 0.3333, 0.1667, 0.3607], ["Ga", 0.5, 0.5, 0.3607], ["Ga", 0.6667, 0.8333, 0.3607], ["Ga", 0.5, 0.0, 0.3607], ["Ga", 0.6667, 0.3333, 0.3607], ["Ga", 0.8333, 0.6667, 0.3607], ["Ga", 0.8333, 0.1667, 0.3607], ["N", 0.1667, 0.6667, 0.3476], ["N", 0.3333, 1.0, 0.3476], ["N", 0.1667, 0.1667, 0.3476], ["N", 0.3333, 0.5, 0.3476], ["N", 0.5, 0.8333, 0.3476], ["N", 0.5, 0.3333, 0.3476], ["N", 0.6667, 0.6667, 0.3476], ["N", 0.8333, 1.0, 0.3476], ["N", 0.6667, 0.1667, 0.3476], ["N", 0.8333, 0.5, 0.3476], ["N", 0.0, 0.8333, 0.3476], ["N", 1.0, 0.3333, 0.3476], ["H", 0.3333, 1.0, 0.3268], ["H", 0.1667, 0.1667, 0.3268], ["H", 0.3333, 0.5, 0.3268], ["H", 0.5, 0.8333, 0.3268], ["H", 0.6667, 0.6667, 0.3268], ["H", 0.6667, 0.1667, 0.3268], ["H", 0.8333, 0.5, 0.3268], ["H", 0.0, 0.8333, 0.3268], ["H", 1.0, 0.3333, 0.3268], ["Ga", 0.0058, 0.5144, 0.9986], ["Ga", 0.1752, 0.8335, 0.0107], ["Ga", 0.9873, 0.9792, 0.0014], ["Ga", 0.1596, 0.3295, 0.9971], ["Ga", 0.3452, 0.6586, 0.9966], ["Ga", 0.3274, 0.165, 0.9963], ["Ga", 0.5079, 0.4931, 0.9994], ["Ga", 0.6696, 0.8335, 0.0063], ["Ga", 0.5058, 0.004, 0.9983], ["Ga", 0.6812, 0.3359, 0.9974], ["Ga", 0.8435, 0.6862, 0.0009], ["Ga", 0.8337, 0.1629, 0.0003], ["N", 0.1812, 0.6681, 0.0135], ["N", 0.3389, 0.0051, 0.0129], ["N", 0.1561, 0.1585, 0.0111], ["N", 0.3353, 0.4904, 0.0118], ["N", 0.5014, 0.8325, 0.0125], ["N", 0.5033, 0.3235, 0.0118], ["N", 0.6688, 0.6666, 0.0141], ["N", 0.8348, 0.9979, 0.0154], ["N", 0.67, 0.1657, 0.0135], ["N", 0.8374, 0.5123, 0.0121], ["N", 0.0105, 0.8328, 0.0174], ["N", 0.9991, 0.3395, 0.0119], ["Ga", 0.1681, 0.6629, 0.0536], ["Ga", 0.3378, 0.0053, 0.0533], ["Ga", 0.1658, 0.1665, 0.0515], ["Ga", 0.3332, 0.4981, 0.0517], ["Ga", 0.4981, 0.8331, 0.0528], ["Ga", 0.5009, 0.3313, 0.0516], ["Ga", 0.6662, 0.6649, 0.0539], ["Ga", 0.8344, 0.0014, 0.0544], ["Ga", 0.6672, 0.1671, 0.0525], ["Ga", 0.8332, 0.5008, 0.0521], ["Ga", 0.9991, 0.8333, 0.0558], ["Ga", 0.0004, 0.3342, 0.0519], ["N", 0.0, 0.5, 0.0661], ["N", 0.1667, 0.8333, 0.0661], ["N", 0.0, 0.0, 0.0661], ["N", 0.1667, 0.3333, 0.0661], ["N", 0.3333, 0.6667, 0.0661], ["N", 0.3333, 0.1667, 0.0661], ["N", 0.5, 0.5, 0.0661], ["N", 0.6667, 0.8333, 0.0661], ["N", 0.5, 0.0, 0.0661], ["N", 0.6667, 0.3333, 0.0661], ["N", 0.8333, 0.6667, 0.0661], ["N", 0.8333, 0.1667, 0.0661], ["Ga", 0.0, 0.5, 0.106], ["Ga", 0.1667, 0.8333, 0.106], ["Ga", 0.0, 0.0, 0.106], ["Ga", 0.1667, 0.3333, 0.106], ["Ga", 0.3333, 0.6667, 0.106], ["Ga", 0.3333, 0.1667, 0.106], ["Ga", 0.5, 0.5, 0.106], ["Ga", 0.6667, 0.8333, 0.106], ["Ga", 0.5, 0.0, 0.106], ["Ga", 0.6667, 0.3333, 0.106], ["Ga", 0.8333, 0.6667, 0.106], ["Ga", 0.8333, 0.1667, 0.106], ["N", 0.1667, 0.6667, 0.1191], ["N", 0.3333, 1.0, 0.1191], ["N", 0.1667, 0.1667, 0.1191], ["N", 0.3333, 0.5, 0.1191], ["N", 0.5, 0.8333, 0.1191], ["N", 0.5, 0.3333, 0.1191], ["N", 0.6667, 0.6667, 0.1191], ["N", 0.8333, 1.0, 0.1191], ["N", 0.6667, 0.1667, 0.1191], ["N", 0.8333, 0.5, 0.1191], ["N", 0.0, 0.8333, 0.1191], ["N", 1.0, 0.3333, 0.1191], ["Ga", 0.1667, 0.6667, 0.1591], ["Ga", 0.3333, 1.0, 0.1591], ["Ga", 0.1667, 0.1667, 0.1591], ["Ga", 0.3333, 0.5, 0.1591], ["Ga", 0.5, 0.8333, 0.1591], ["Ga", 0.5, 0.3333, 0.1591], ["Ga", 0.6667, 0.6667, 0.1591], ["Ga", 0.8333, 1.0, 0.1591], ["Ga", 0.6667, 0.1667, 0.1591], ["Ga", 0.8333, 0.5, 0.1591], ["Ga", 0.0, 0.8333, 0.1591], ["Ga", 1.0, 0.3333, 0.1591], ["N", 0.0, 0.5, 0.1721], ["N", 0.1667, 0.8333, 0.1721], ["N", 0.0, 0.0, 0.1721], ["N", 0.1667, 0.3333, 0.1721], ["N", 0.3333, 0.6667, 0.1721], ["N", 0.3333, 0.1667, 0.1721], ["N", 0.5, 0.5, 0.1721], ["N", 0.6667, 0.8333, 0.1721], ["N", 0.5, 0.0, 0.1721], ["N", 0.6667, 0.3333, 0.1721], ["N", 0.8333, 0.6667, 0.1721], ["N", 0.8333, 0.1667, 0.1721], ["Ga", 0.0, 0.5, 0.2121], ["Ga", 0.1667, 0.8333, 0.2121], ["Ga", 0.0, 0.0, 0.2121], ["Ga", 0.1667, 0.3333, 0.2121], ["Ga", 0.3333, 0.6667, 0.2121], ["Ga", 0.3333, 0.1667, 0.2121], ["Ga", 0.5, 0.5, 0.2121], ["Ga", 0.6667, 0.8333, 0.2121], ["Ga", 0.5, 0.0, 0.2121], ["Ga", 0.6667, 0.3333, 0.2121], ["Ga", 0.8333, 0.6667, 0.2121], ["Ga", 0.8333, 0.1667, 0.2121], ["N", 0.1667, 0.6667, 0.2251], ["N", 0.3333, 1.0, 0.2251], ["N", 0.1667, 0.1667, 0.2251], ["N", 0.3333, 0.5, 0.2251], ["N", 0.5, 0.8333, 0.2251], ["N", 0.5, 0.3333, 0.2251], ["N", 0.6667, 0.6667, 0.2251], ["N", 0.8333, 1.0, 0.2251], ["N", 0.6667, 0.1667, 0.2251], ["N", 0.8333, 0.5, 0.2251], ["N", 0.0, 0.8333, 0.2251], ["N", 1.0, 0.3333, 0.2251], ["H", 0.3333, 1.0, 0.246], ["H", 0.1667, 0.1667, 0.246], ["H", 0.3333, 0.5, 0.246], ["H", 0.5, 0.8333, 0.246], ["H", 0.6667, 0.6667, 0.246], ["H", 0.6667, 0.1667, 0.246], ["H", 0.8333, 0.5, 0.246], ["H", 0.0, 0.8333, 0.246], ["H", 1.0, 0.3333, 0.246], ["O", 0.5248, 0.4224, 0.8394], ["Sr", 0.9575, 0.2139, 0.8065], ["Sr", 0.1337, 0.9584, 0.8279], ["Sr", 0.3613, 0.4486, 0.9366], ["Sm", 0.0052, 0.854, 0.6365], ["Sm", 0.6671, 0.8927, 0.8245], ["O", 0.0351, 0.5676, 0.963], ["Sm", 0.8939, 0.4144, 0.7585], ["O", 0.1379, 0.3266, 0.9596], ["O", 0.4685, 0.6508, 0.7948], ["O", 0.5552, 0.9966, 0.7997], ["Sm", 0.3351, 0.8536, 0.6369], ["Sr", 0.9616, 0.5652, 0.8159], ["O", 0.8827, 0.6146, 0.7723], ["O", 0.4518, 0.7744, 0.849], ["O", 0.9242, 0.9711, 0.6109], ["O", 0.5749, 0.0964, 0.9021], ["O", 0.9457, 0.2388, 0.7552], ["O", 0.8551, 0.6447, 0.6107], ["O", 0.2967, 0.1542, 0.9596], ["Sr", 0.0045, 0.1788, 0.6434], ["O", 0.5515, 0.4957, 0.9642], ["O", 0.2983, 0.8487, 0.719], ["O", 0.7985, 0.4391, 0.661], ["O", 0.1247, 0.7587, 0.666], ["O", 0.5312, 0.9784, 0.6103], ["O", 0.1855, 0.3454, 0.6114], ["O", 0.2572, 0.7692, 0.9039], ["O", 0.8075, 0.3147, 0.7989], ["O", 0.2673, 0.1225, 0.6058], ["Sm", 0.2147, 0.9745, 0.6968], ["O", 0.4331, 0.4203, 0.6625], ["O", 0.4252, 0.0568, 0.6632], ["Sm", 0.9482, 0.3505, 0.9427], ["O", 0.7379, 0.3263, 0.9626], ["O", 0.2931, 0.6648, 0.6093], ["Sm", 0.699, 0.5563, 0.8693], ["O", 0.5199, 0.3644, 0.7722], ["O", 0.5319, 0.5785, 0.6098], ["O", 0.8441, 0.4822, 0.8581], ["Sr", 0.6787, 0.8741, 0.6378], ["Sr", 0.5669, 0.6877, 0.7042], ["O", 0.7142, 0.7467, 0.8486], ["Sm", 0.3368, 0.5279, 0.6364], ["Sr", 0.0902, 0.3041, 0.875], ["Sr", 0.8922, 0.2883, 0.6979], ["O", 0.8781, 0.1491, 0.9109], ["O", 0.1245, 0.5827, 0.7768], ["Sr", 0.4352, 0.705, 0.8961], ["O", 0.6697, 0.9126, 0.7284], ["Sr", 0.5448, 0.2401, 0.8102], ["O", 0.5702, 0.4306, 0.9061], ["Sr", 0.7782, 0.2447, 0.8754], ["O", 0.4313, 0.7472, 0.6651], ["O", 0.3326, 0.4699, 0.8829], ["Sm", 0.1006, 0.7622, 0.7547], ["O", 0.4912, 0.9967, 0.9617], ["O", 0.1954, 0.8993, 0.788], ["Sr", 0.8645, 0.9331, 0.883], ["O", 0.8898, 0.8373, 0.973], ["Sr", 0.2513, 0.7902, 0.9492], ["Sm", 0.6718, 0.0108, 0.9328], ["O", 0.5965, 0.3297, 0.6111], ["Sr", 0.0052, 0.5252, 0.6328], ["Sm", 0.2493, 0.332, 0.697], ["Sr", 0.7408, 0.6598, 0.9362], ["Sm", 0.3658, 0.2036, 0.643], ["Sr", 0.9304, 0.0154, 0.7345], ["O", 0.3596, 0.0967, 0.8426], ["O", 0.3314, 0.1968, 0.7128], ["Sm", 0.0387, 0.6461, 0.8849], ["O", 0.023, 0.8623, 0.7221], ["O", 0.0047, 0.5368, 0.7179], ["Sm", 0.4078, 0.5392, 0.8358], ["O", 0.7494, 0.0739, 0.6659], ["O", 0.3642, 0.659, 0.9598], ["Sr", 0.55, 0.9938, 0.6992], ["O", 0.8432, 0.1219, 0.965], ["O", 0.141, 0.4491, 0.6656], ["O", 0.687, 0.2265, 0.7312], ["O", 0.1509, 0.8148, 0.6099], ["Sr", 0.5273, 0.2343, 0.9371], ["O", 0.9978, 0.4343, 0.9006], ["Sr", 0.2628, 0.4766, 0.7707], ["Sr", 0.673, 0.1963, 0.6378], ["Sr", 0.664, 0.6157, 0.7744], ["Sm", 0.6943, 0.0582, 0.764], ["Sr", 0.8728, 0.6374, 0.6983], ["O", 0.0318, 0.1838, 0.698], ["Sr", 0.3724, 0.262, 0.8755], ["O", 0.8921, 0.7215, 0.8971], ["O", 0.3209, 0.5306, 0.7203], ["O", 0.7832, 0.7413, 0.6606], ["Sr", 0.3282, 0.7923, 0.8063], ["Sr", 0.0573, 0.0927, 0.9389], ["O", 0.8114, 0.9706, 0.7864], ["Sm", 0.5444, 0.3232, 0.7312], ["O", 0.8359, 0.0859, 0.8478], ["O", 0.1896, 0.3814, 0.823], ["O", 0.1281, 0.1217, 0.8922], ["O", 0.1507, 0.0634, 0.6594], ["Sm", 0.6712, 0.5264, 0.6395], ["O", 0.1386, 0.7574, 0.845], ["O", 0.6537, 0.5514, 0.7232], ["Sm", 0.2142, 0.6384, 0.698], ["O", 0.8717, 0.2544, 0.6101], ["O", 0.6667, 0.8198, 0.917], ["Sr", 0.3865, 0.9389, 0.8697]]}, "definitions": "The barrier for holes is the channel's valence edge less the insulator's, and that for electrons is the insulator's conduction edge less the channel's. By our own rule, the glass's valence edge passes over one filled level for every 20 anions, which in oxides usually puts it 0.2 to 0.7 eV under the highest, and with nitrogen can put it further. Its conduction edge passes over up to as many empty levels that are spread over fewer than ten atoms.", "run_times": ["r²SCAN and HSE06 on the channel's crystal in our DFT code (4 atoms): 11 s on 16 vCPUs (Intel Xeon).", "melt, quench and vibrations of the glass with PET-MAD, 6 runs (99 atoms): 731 to 2,179 s each on 4 vCPUs (AMD EPYC, Intel Xeon).", "r²SCAN relaxation of the glass in our DFT code, 6 runs (99 atoms): 181 to 901 s each on 16 vCPUs (Intel Xeon).", "levels of the glass in our DFT code, once with HSE06 and twice with dielectric-dependent PBE0, 6 runs (99 atoms): 535 to 1,713 s each on 16 vCPUs (Intel Xeon).", "melt and quench of the insulator on the channel with PET-MAD, 10 runs (276 atoms): 466 to 3,354 s each on 16 vCPUs (AMD EPYC, Intel Xeon).", "r²SCAN relaxation of the stack in our DFT code, 10 runs (366 atoms): 627 to 1,033 s each on 16 vCPUs (Intel Xeon)."]}